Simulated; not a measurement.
{"formula": "Y6AgAl2", "space_group": "Immm", "property": "Bader charges", "method": {"name": "r²SCAN, with Bader's analysis of the density", "program": "our DFT code", "known_error": "In our tests on over 100 crystals, our DFT code's and VASP's mean charges of an element differed by 0.01 e in the median, and by about 0.3 e at most, in perchlorates, where our DFT code's match a calculation with all the electrons."}, "notes": ["Sites are numbered by element in the order of the structure's list, and are given only where an element's atoms differ by 0.05 e or more.", "A Bader charge is not an oxidation state: in a salt it's usually smaller, and in an alloy it also counts how the atoms share the space.", "Our own script averages the atoms' charges, and gives any maximum of the density on a bond between two like atoms of a non-metal or metalloid to those atoms.", "Electrons between the atoms, as in an electride, count as an atom's unless the density has a maximum there."], "caution": "The crystal's structure or ground state is in some doubt; see the notes after the results.", "values": {"mean_charges_e": {"Y": 1.09, "Ag": -2.45, "Al": -2.03}, "charges_of_unlike_sites_e": {"Y1": 1.17, "Y2": 0.85, "Y3": 1.24, "Ag1": -2.23, "Ag2": -2.67, "Al1": -1.96, "Al2": -2.11}, "mean_basin_volumes_Å3": {"Y": 23.2, "Ag": 43.4, "Al": 34.2}}, "structure": {"cell": {"a": 9.688, "b": 9.941, "c": 10.425}, "sites": [["Y", "8l", 0, 0.2932, 0.3244], ["Y", "8m", 0.1946, 0, 0.2527], ["Y", "8n", 0.1772, 0.268, 0], ["Ag", "2a", 0, 0, 0], ["Ag", "2c", 0.5, 0.5, 0], ["Al", "4e", 0.3587, 0, 0], ["Al", "4j", 0.5, 0, 0.3774]], "relaxed_in": "r²SCAN", "starting_structure": "a calculated one from the Alexandria database"}, "ground_state": {"method": "r²SCAN", "program": "our DFT code", "energy_above_hull_meV_per_atom": 41, "magnetic_order": "ferromagnetic", "kind_of_order_is_decided_in_this_method": false}, "notes_on_the_results": {"notes": ["The remaining notes are on the crystal's structure and ground state.", "The magnetic order is undecided, since the lowest states are too close to rank with confidence. DFT often gives a metal weak moments that the real one lacks, so this one's may not be real."]}, "run_times": {"this_property": ["Our DFT code, r²SCAN single point with Bader charges (18 atoms, 192 k-points, spin-polarised): 1.8 min on 16 vCPUs (Intel Xeon)."]}}